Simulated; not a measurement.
{"formula": "Hf2Rh5Ge", "space_group": "Pbam", "property": "relaxed structure and formation energy", "method": {"name": "r²SCAN", "program": "dft", "known_error": "On alloys and other crystals with few anions or none in our tests, it missed measured formation enthalpies by 0.05 eV per atom and volumes by 1.5% on average. Its competing phases and elements may have used any of our builds. Put on one zero, their energies agreed within 0.13 meV per atom in nine of ten, but about one magnetic run in fifty ended in another state."}, "notes": ["A learned potential took the relaxation's first steps, and DFT finished it. No distortion of lower symmetry was looked for, except any that an order of spins or orbitals brings, so the crystal may be unstable against one.", "The values with spin–orbit coupling rest on a further run, with no atom moved. All the others leave it out.", "The hull is built from a list of measured and predicted phases of these elements, in the same method. Most of those were relaxed by a learned potential and then loosely by DFT, which in a few left the potential's cell as it was.", "In our tests the cohesive energies of 22 transition metals missed by 0.4 eV per atom on average, and a compound carries its elements' errors in proportion.", "The states at the Fermi level are averaged over about 0.1 eV.", "A label such as Rh1 counts that element's sites, in the structure's order.", "The formation energy is relative to hcp Hf, fcc Rh and diamond Ge.", "Our list of phases has no other structure of this formula, so none was compared."], "values": {"formation_energy_eV_per_atom": -0.948, "energy_above_hull_meV_per_atom": 0, "cohesive_energy_eV_per_atom": 6.42, "band_gap_eV": 0.0, "states_at_fermi_level_per_eV_per_atom": 0.43, "unenhanced_sommerfeld_coefficient_mJ_per_K2_per_mol_of_atoms": 1.02, "density_g_per_cm3": 13.0, "volume_Å3_per_atom": 15.08, "magnetic_order": "none", "formation_energy_with_spin_orbit_eV_per_atom": -0.948, "band_gap_with_spin_orbit_eV": 0.0, "states_at_fermi_level_with_spin_orbit_per_eV_per_atom": 0.43, "dimensions_of_bonding": 3, "is_polar": false, "nearest_neighbours_Å": {"Rh–Ge": 2.55, "Hf–Rh": 2.7}, "neighbours": {"Hf": "10 Rh at 2.70 to 2.83 Å and 2 Ge at 3.08 Å [cuboctahedron]", "Rh1": "4 Hf at 2.72 Å, 2 Ge at 2.76 Å and 6 Rh (2 at 2.80 and 4 at 2.89 Å) [cuboctahedron]", "Rh2": "2 Ge at 2.55 Å, 4 Hf (2 at 2.74, 1 at 2.78 and 1 at 2.83 Å) and 7 Rh at 2.87 to 3.13 Å", "Rh3": "1 Ge at 2.67 Å, 4 Hf (2 at 2.70 and 2 at 2.73 Å) and 7 Rh at 2.76 to 2.92 Å [cuboctahedron]", "Ge": "8 Rh (4 at 2.55, 2 at 2.67 and 2 at 2.76 Å) and 4 Hf at 3.08 Å [cuboctahedron]"}, "shortest_distances_of_other_pairs_Å": {"Hf–Hf": 3.64}, "lowest_mixture_of_other_formulas": [{"formula": "HfRh3", "space_group": "Pm-3m", "share_of_atoms": 0.375, "formation_energy_eV_per_atom": -0.779, "structure_is_from": "the Materials Project"}, {"formula": "HfRh3Ge2", "space_group": "P6_3/mmc", "share_of_atoms": 0.375, "formation_energy_eV_per_atom": -0.786, "structure_is_from": "Alexandria"}, {"formula": "Hf3Rh5", "space_group": "Pbam", "share_of_atoms": 0.25, "formation_energy_eV_per_atom": -0.945, "structure_is_from": "the Materials Project"}], "energy_above_that_mixture_meV_per_atom": -125}, "structure": {"cell": {"a": 5.524, "b": 10.843, "c": 4.028}, "sites": [["Hf", "4g", 0.1818, 0.1403, 0], ["Rh", "2b", 0, 0, 0.5], ["Rh", "4g", 0.1895, 0.3927, 0], ["Rh", "4h", 0.0642, 0.7442, 0.5], ["Ge", "2d", 0, 0.5, 0.5]], "relaxed_in": "r²SCAN", "before_relaxation": {"source": "a calculated one from the Alexandria database", "space_group": "Pbam", "cell": {"a": 5.571, "b": 10.935, "c": 4.047}, "sites": [["Hf", "4g", 0.1822, 0.1404, 0], ["Rh", "2b", 0, 0, 0.5], ["Rh", "4g", 0.1906, 0.3923, 0], ["Rh", "4h", 0.0636, 0.7444, 0.5], ["Ge", "2d", 0, 0.5, 0.5]]}}, "notes_on_the_results": {"notes": ["The relaxed crystal is itself among the listed phases, one from Alexandria.", "No lower state came from starting with parallel spins."]}, "run_times": {"relaxation_and_ground_state": ["The learned potential PET-MAD, first guess at the structure, which DFT may not use (16 atoms): 11 s on 4 vCPUs (AMD EPYC).", "r²SCAN single point, 2 runs (16 atoms): 24 s (140 k-points, light settings) and 41 s (40 k-points, spin-polarised) on 4 vCPUs (Intel Xeon).", "r²SCAN single point, 3 runs (16 atoms): from 12 s (140 k-points, spin-polarised, light settings) to 16 s (378 k-points) on 16 vCPUs (AMD EPYC), summing to 42 s.", "r²SCAN relaxation (16 atoms, 180 k-points, 6 steps): 19 s on 16 vCPUs (AMD EPYC).", "r²SCAN single point with band energies (16 atoms, 180 k-points, bands at 183 k-points): 24 s on 16 vCPUs (AMD EPYC).", "r²SCAN single point with density of states (16 atoms, 108 k-points, 864-point k-mesh for the density of states): 19 s on 16 vCPUs (AMD EPYC).", "r²SCAN+SOC single point with density of states (16 atoms, 108 k-points, 864-point k-mesh for the density of states): 75 s on 16 vCPUs (Intel Xeon).", "Together these used 53 vCPU-minutes."]}}